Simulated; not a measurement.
{"formula": "ZnSiN2", "space_group": "I-42d", "property": "Bader charges", "method": {"name": "r²SCAN, with Bader's analysis of the density", "program": "our DFT code", "known_error": "In our tests on over 100 crystals, our DFT code's and VASP's mean charges of an element differed by 0.01 e in the median, and by about 0.3 e at most, in perchlorates, where our DFT code's match a calculation with all the electrons."}, "notes": ["A Bader charge is not an oxidation state: in a salt it's usually smaller, and in an alloy it also counts how the atoms share the space.", "Our own script averages the atoms' charges, and gives any maximum of the density on a bond between two like atoms of a non-metal or metalloid to those atoms.", "The remaining notes are on the crystal's structure and ground state.", "The gap in r²SCAN is typically 20 to 30% too narrow, by our tests."], "structure": {"cell": {"a": 4.441, "c": 8.299}, "sites": [["Zn", "4a", 0, 0, 0], ["Si", "4b", 0, 0, 0.5], ["N", "8d", 0.3062, 0.25, 0.125]], "relaxed_in": "r²SCAN", "starting_structure": "a calculated one from the Alexandria database"}, "values": {"mean_charges_e": {"Zn": 1.13, "Si": 3.17, "N": -2.15}, "mean_basin_volumes_Å3": {"Zn": 10.1, "Si": 3.2, "N": 13.8}}, "ground_state": {"method": "r²SCAN", "program": "our DFT code", "energy_above_hull_meV_per_atom": 7, "magnetic_order": "none"}, "notes_on_the_results": {"notes": ["The remaining notes are on the crystal's structure and ground state.", "The crystal lies 7 meV per atom above another structure of this formula, one from the Materials Project in space group Pna2_1."]}, "run_times": {"this_property": ["Our DFT code, r²SCAN single point with Bader charges (8 atoms, 432 k-points): 20 s on 4 vCPUs (AMD EPYC)."]}}